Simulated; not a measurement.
{"material": "amorphous SiO₂/largely crystalline HfO₂ with an oxide layer of 75% Ta and 25% Nb", "family": "dipole layers between amorphous silica and largely crystalline hafnia", "design": {"dopant": "Ta", "codopant": "Nb", "share": 25}, "added_cations_1e14_per_cm2": {"Nb": 1.81, "Ta": 5.44}, "method": "Learned potentials made this structure. NEP89 quenched the two films, and PET-MAD relaxed them, and then, with every mass set to 25 u, melted the middle of the stack at 5000 K, held it at 3200 K for 4.5 ps, cooled it to 1400 K in 9 ps and then to 100 K, and relaxed it. r²SCAN at 500 eV (PAW, Γ point, dipole correction) then relaxed it for up to 12 steps, towards 0.12 eV/Å. Atoms tagged 0 stayed where the potentials put them, and those tagged 2 moved as one body. The undoped stacks' and crystalline oxides' values were calculated beforehand in the DFT code, with the same PAW files. A threshold shift is the vacuum step of a blank, which is the same stack with a layer of HfO₂, less this stack's.", "check_against_measurements": "This method missed its check: for six elements, differences between mean shifts were 0.32 V off, where 0.25 was allowed and predicting no change gives 0.44. That supports a large change's direction, and not its size. The other quantities are unchecked. No measured shift was compared for Nb.", "limits": "There is no silicon channel, gate metal or fixed charge, and the layer was put at the interface by hand. The potentials have no explicit long-range electrostatics. PET-MAD's energies favour large dipoles more than r²SCAN's do, so it probably exaggerates differences between layers. The slab's free faces can set its gap. The melt's height is fixed by an assumed volume for each oxide, which the added thickness mostly repeats.", "note": "This is one small glass. Its step scatters from glass to glass by 0.6 to 1.2 V, depending on the layer, so only the mean of many is a prediction. A state's shares are as the DFT code divides it among the atoms, and another division would give other shares.", "zero_of_the_shifts": "The blank only adds HfO₂ to HfO₂, which should shift nothing, yet its vacuum step lies 0.26 ± 0.05 V from that of the stack with no layer, for an unknown cause. So the zero of these shifts is unsure by about that much, and those from the blank were mostly more negative than the measured ones. This layer's mean shift is negative from the blank and positive from the stack with no layer, so the calculation doesn't show which way it moves a threshold.", "threshold_shift_of_all_cells_V": {"mean": -0.196, "standard_error": 0.076, "cells": 127, "mean_from_the_stack_with_no_layer": 0.067}, "r2SCAN": {"vacuum_step_hafnia_less_silica_eV": -1.714, "slab_gap_eV": 3.666, "highest_filled_state_shares": {"Si": 0.0, "O": 0.95, "Hf": 0.03, "Nb": 0.01, "Ta": 0.01}, "lowest_empty_state_shares": {"Si": 0.0, "O": 0.32, "Hf": 0.08, "Nb": 0.52, "Ta": 0.08}, "threshold_shift_V": 0.862, "largest_force_left_eV_per_angstrom": 0.605, "dopants": {"Nb": {"effective_coordination_number": 5.32, "oxygen_bond_angstrom": 1.937, "share_of_its_oxygens_on_Si": 0.09, "share_of_its_oxygens_on_Hf": 0.64}, "Ta": {"effective_coordination_number": 5.18, "oxygen_bond_angstrom": 1.953, "share_of_its_oxygens_on_Si": 0.29, "share_of_its_oxygens_on_Hf": 0.5}}, "Si_O_Si_bridges": 42, "oxygens_on_one_Si": 12, "O_O_bonds": 0}, "structure_from_the_learned_potentials": {"cell_angstrom": [10.5, 10.5, 29.0], "elements": "Si O Si O O O O O O Si O O O O Si Si O Si O Si O O O O Si O Si Si O O Si O O Si Si Si O O O Si O Si O O O Si Si Si Si O O O O O O O O O O O Si Si O O Si O O Si O O O O O O O Hf Hf O O Hf O O O Hf O O Hf O Hf O O Hf O Hf O O Hf Hf O O Hf O O Hf O O O O Hf Hf Hf O O O O O Hf O Hf O O O O O O O O Hf Hf O O O Hf Hf Hf O O O O O O Hf Hf O O Nb O Ta Ta O O O Ta Ta O O O Ta O O O O O O O Nb O Ta O O O O", "tags": "0001010000110101000111100111100111110110010100100001100100011101111000111121211111212121212121111122121121212222111221222221121112212212122212221111111111111111111111111111", "positions_angstrom": [[9.522, 5.212, 6.28], [1.116, 10.161, 7.49], [8.882, 2.516, 6.273], [2.486, 9.556, 11.614], [2.77, 6.05, 5.447], [8.592, 3.403, 12.674], [8.828, 3.955, 5.496], [6.67, 3.954, 8.846], [2.35, 8.626, 5.565], [1.227, 9.735, 5.901], [0.548, 10.026, 13.635], [9.936, 5.522, 12.197], [7.623, 1.512, 6.006], [4.239, 8.401, 9.852], [9.323, 7.994, 6.22], [3.406, 4.495, 8.991], [2.025, 3.406, 5.185], [4.542, 7.228, 8.73], [2.175, 1.933, 7.236], [2.852, 9.264, 10.042], [7.893, 8.0, 9.523], [1.033, 1.844, 9.55], [2.942, 2.519, 11.543], [5.944, 7.46, 7.912], [6.15, 8.318, 6.532], [4.427, 9.474, 16.544], [10.188, 7.04, 11.793], [0.102, 8.19, 9.158], [2.89, 0.168, 9.224], [8.635, 5.38, 7.647], [1.447, 2.0, 5.778], [7.453, 9.834, 10.876], [5.8, 2.164, 10.838], [7.589, 8.156, 11.145], [9.552, 4.072, 11.592], [1.628, 2.932, 10.624], [1.71, 0.561, 5.058], [4.228, 3.143, 9.177], [6.513, 7.06, 11.638], [3.375, 7.465, 6.016], [9.518, 6.581, 5.437], [5.849, 8.668, 16.186], [7.717, 8.217, 6.112], [4.32, 5.776, 9.38], [3.365, 7.484, 7.641], [2.111, 4.739, 6.161], [1.741, 9.043, 12.975], [8.258, 4.146, 8.623], [6.875, 0.624, 7.172], [3.033, 4.495, 7.457], [9.944, 7.774, 7.726], [0.956, 7.659, 12.589], [0.412, 3.204, 11.604], [5.924, 9.937, 6.624], [8.842, 2.826, 7.871], [9.897, 9.604, 9.631], [4.935, 7.755, 5.56], [0.576, 4.932, 6.66], [10.242, 9.147, 5.531], [10.336, 6.978, 10.187], [8.278, 9.62, 9.427], [5.752, 2.667, 9.292], [5.98, 1.523, 8.164], [1.681, 8.38, 9.368], [6.073, 5.847, 12.652], [8.946, 4.224, 10.088], [8.881, 7.959, 12.105], [1.67, 0.915, 8.388], [10.326, 1.927, 5.901], [8.086, 10.448, 8.017], [2.08, 4.325, 9.901], [2.83, 8.847, 14.154], [8.268, 3.551, 19.958], [9.962, 3.702, 18.061], [1.351, 4.508, 23.938], [3.028, 7.518, 19.764], [8.356, 5.953, 22.408], [8.234, 8.741, 19.746], [8.446, 6.215, 20.163], [8.408, 10.265, 18.39], [7.253, 2.276, 14.649], [1.039, 0.486, 16.45], [6.599, 2.117, 21.932], [9.972, 2.514, 19.91], [1.344, 2.064, 23.875], [0.537, 6.429, 17.903], [3.1, 3.36, 23.514], [0.914, 8.343, 15.938], [6.601, 3.367, 23.518], [3.31, 3.61, 18.373], [4.854, 9.758, 23.934], [3.112, 2.28, 19.87], [10.098, 7.36, 21.917], [9.984, 6.786, 16.122], [8.426, 0.984, 20.235], [8.657, 6.668, 17.546], [4.88, 10.443, 18.307], [2.956, 8.125, 15.986], [6.604, 10.087, 22.121], [8.357, 9.765, 23.932], [6.587, 2.323, 19.882], [3.104, 4.831, 22.122], [6.68, 0.862, 18.455], [6.574, 7.576, 19.728], [10.101, 10.086, 22.111], [6.347, 6.111, 18.407], [3.099, 2.11, 21.927], [1.332, 6.204, 20.24], [4.854, 0.702, 22.412], [10.104, 8.614, 23.5], [1.352, 0.698, 22.4], [10.093, 2.114, 21.921], [2.53, 8.751, 18.022], [10.205, 1.156, 18.41], [4.838, 3.539, 20.25], [8.352, 2.072, 23.884], [4.854, 5.949, 22.411], [1.32, 3.452, 19.917], [3.106, 8.612, 23.505], [6.614, 7.365, 21.926], [3.108, 7.358, 21.922], [3.106, 10.083, 22.114], [4.848, 4.51, 23.942], [10.201, 9.106, 18.252], [4.835, 8.745, 19.539], [1.354, 7.317, 23.87], [4.78, 6.238, 20.294], [1.556, 4.746, 18.341], [10.067, 7.413, 19.599], [8.364, 7.321, 23.883], [6.603, 4.838, 22.129], [5.07, 7.278, 15.887], [8.352, 0.706, 22.406], [1.353, 5.944, 22.404], [8.038, 4.838, 18.209], [4.847, 2.067, 23.888], [4.935, 1.341, 13.377], [4.859, 7.318, 23.881], [8.353, 4.515, 23.939], [10.103, 4.832, 22.118], [1.318, 8.8, 20.12], [6.609, 8.615, 23.51], [10.1, 3.361, 23.51], [1.355, 9.758, 23.925], [1.372, 0.902, 20.28], [4.831, 4.818, 18.699], [4.832, 0.989, 20.217], [0.181, 2.265, 16.665], [1.318, 10.141, 18.723], [6.674, 8.911, 17.602], [5.537, 4.527, 11.85], [6.355, 3.616, 18.356], [4.635, 2.856, 12.277], [8.388, 4.025, 14.546], [3.217, 6.099, 18.329], [9.799, 5.262, 14.92], [1.517, 3.504, 16.65], [10.235, 9.769, 15.357], [8.895, 0.214, 16.378], [6.489, 9.593, 15.009], [4.117, 3.835, 13.941], [7.154, 5.341, 13.774], [2.998, 0.786, 18.414], [7.824, 4.242, 16.336], [9.817, 2.59, 15.12], [6.008, 1.0, 14.923], [4.866, 4.732, 16.656], [4.262, 5.385, 15.05], [4.837, 6.402, 13.512], [5.183, 1.359, 16.459], [2.636, 6.171, 15.492], [9.087, 8.317, 15.16]]}, "structure_after_r2SCAN": {"cell_angstrom": [10.5, 10.5, 29.0], "elements": "Si O Si O O O O O O Si O O O O Si Si O Si O Si O O O O Si O Si Si O O Si O O Si Si Si O O O Si O Si O O O Si Si Si Si O O O O O O O O O O O Si Si O O Si O O Si O O O O O O O Hf Hf O O Hf O O O Hf O O Hf O Hf O O Hf O Hf O O Hf Hf O O Hf O O Hf O O O O Hf Hf Hf O O O O O Hf O Hf O O O O O O O O Hf Hf O O O Hf Hf Hf O O O O O O Hf Hf O O Nb O Ta Ta O O O Ta Ta O O O Ta O O O O O O O Nb O Ta O O O O", "tags": "0001010000110101000111100111100111110110010100100001100100011101111000111121211111212121212121111122121121212222111221222221121112212212122212221111111111111111111111111111", "positions_angstrom": [[9.522, 5.212, 6.28], [1.116, 10.161, 7.49], [8.882, 2.516, 6.273], [2.426, 9.633, 11.58], [2.77, 6.05, 5.447], [8.454, 3.624, 12.618], [8.828, 3.955, 5.496], [6.67, 3.954, 8.846], [2.35, 8.626, 5.565], [1.227, 9.735, 5.901], [0.332, 9.957, 13.533], [10.262, 5.42, 12.029], [7.623, 1.512, 6.006], [4.245, 8.42, 9.844], [9.323, 7.994, 6.22], [3.363, 4.486, 9.006], [2.025, 3.406, 5.185], [4.542, 7.228, 8.73], [2.175, 1.933, 7.236], [2.863, 9.292, 10.031], [7.928, 7.992, 9.44], [0.961, 1.804, 9.517], [2.847, 2.433, 11.513], [5.944, 7.46, 7.912], [6.15, 8.318, 6.532], [4.277, 9.089, 16.468], [10.245, 6.968, 11.692], [0.133, 8.219, 9.122], [2.912, 0.2, 9.213], [8.635, 5.38, 7.647], [1.447, 2.0, 5.778], [7.508, 9.761, 10.88], [5.855, 2.087, 10.8], [7.6, 8.077, 11.055], [9.564, 4.057, 11.549], [1.546, 2.865, 10.612], [1.71, 0.561, 5.058], [4.226, 3.156, 9.235], [6.44, 7.032, 11.44], [3.375, 7.465, 6.016], [9.518, 6.581, 5.437], [5.792, 8.596, 15.972], [7.717, 8.217, 6.112], [4.255, 5.788, 9.386], [3.365, 7.484, 7.641], [2.111, 4.739, 6.161], [1.631, 9.083, 12.895], [8.258, 4.146, 8.623], [6.875, 0.624, 7.172], [3.033, 4.495, 7.457], [9.944, 7.774, 7.726], [0.958, 7.671, 12.478], [0.285, 3.003, 11.581], [5.924, 9.937, 6.624], [8.842, 2.826, 7.871], [9.922, 9.616, 9.627], [4.935, 7.755, 5.56], [0.576, 4.932, 6.66], [10.242, 9.147, 5.531], [10.354, 6.975, 10.093], [8.308, 9.613, 9.412], [5.76, 2.667, 9.285], [5.98, 1.523, 8.164], [1.705, 8.403, 9.35], [5.767, 5.861, 12.344], [8.953, 4.233, 10.068], [8.836, 7.723, 12.048], [1.67, 0.915, 8.388], [10.326, 1.927, 5.901], [8.086, 10.448, 8.017], [2.017, 4.262, 9.895], [2.676, 8.932, 14.12], [8.036, 3.482, 19.895], [9.617, 3.558, 17.88], [1.078, 4.413, 23.712], [2.781, 7.431, 19.528], [8.083, 5.858, 22.182], [8.034, 8.731, 19.635], [8.155, 6.118, 20.051], [8.151, 10.196, 18.192], [6.869, 2.628, 14.874], [0.786, 0.354, 16.29], [6.326, 2.023, 21.706], [9.733, 2.436, 19.718], [1.071, 1.97, 23.65], [0.318, 6.256, 17.492], [2.827, 3.266, 23.289], [0.612, 8.125, 15.669], [6.328, 3.272, 23.293], [3.081, 3.555, 18.141], [4.581, 9.664, 23.709], [2.873, 2.22, 19.64], [9.825, 7.265, 21.691], [9.456, 6.652, 15.997], [8.146, 0.915, 19.993], [8.512, 6.843, 17.814], [4.589, 10.36, 18.073], [2.64, 7.973, 15.827], [6.331, 9.992, 21.896], [8.084, 9.67, 23.707], [6.356, 2.246, 19.645], [2.831, 4.736, 21.897], [6.402, 0.795, 18.187], [6.362, 7.564, 19.525], [9.828, 9.992, 21.885], [6.124, 6.086, 18.237], [2.826, 2.015, 21.701], [1.066, 6.111, 19.946], [4.581, 0.607, 22.187], [9.831, 8.519, 23.275], [1.079, 0.604, 22.174], [9.82, 2.019, 21.695], [2.264, 8.689, 17.813], [9.966, 1.059, 18.237], [4.632, 3.439, 19.966], [8.079, 1.977, 23.658], [4.581, 5.855, 22.185], [1.078, 3.365, 19.681], [2.832, 8.518, 23.279], [6.341, 7.271, 21.7], [2.834, 7.264, 21.696], [2.833, 9.988, 21.888], [4.575, 4.416, 23.717], [9.942, 9.056, 17.945], [4.594, 8.651, 19.315], [1.08, 7.222, 23.644], [4.484, 6.133, 20.062], [1.341, 4.669, 18.101], [9.801, 7.382, 19.355], [8.091, 7.227, 23.657], [6.33, 4.743, 21.903], [5.408, 7.134, 15.453], [8.079, 0.611, 22.18], [1.08, 5.85, 22.178], [7.847, 4.885, 18.266], [4.574, 1.973, 23.662], [4.903, 1.311, 13.249], [4.586, 7.223, 23.655], [8.08, 4.421, 23.714], [9.83, 4.737, 21.893], [1.02, 8.718, 19.879], [6.336, 8.52, 23.285], [9.826, 3.267, 23.285], [1.082, 9.664, 23.7], [1.103, 0.822, 20.071], [4.624, 4.757, 18.427], [4.579, 0.898, 19.988], [-0.16, 2.158, 16.499], [1.05, 10.085, 18.5], [6.578, 8.846, 17.421], [5.372, 4.514, 11.529], [6.26, 3.586, 18.132], [4.582, 2.824, 12.118], [8.117, 4.177, 14.444], [2.992, 6.066, 18.044], [9.545, 5.445, 14.419], [1.222, 3.329, 16.494], [9.997, 9.652, 15.232], [8.719, 0.31, 16.161], [6.287, 9.774, 14.936], [4.246, 3.81, 13.775], [6.624, 5.32, 13.679], [2.731, 0.715, 18.217], [7.915, 4.981, 16.238], [9.428, 2.763, 15.051], [5.782, 1.135, 14.889], [4.736, 4.696, 16.492], [4.444, 5.452, 14.786], [4.462, 6.435, 13.061], [4.688, 1.175, 16.306], [2.758, 6.115, 15.215], [8.674, 8.312, 15.191]]}, "run_times": ["melt and quench of 2 cells with the learned potential PET-MAD, 64 runs (172 atoms): 3,466 to 6,627 s each on 4 vCPUs (AMD EPYC, Intel Xeon).", "r²SCAN relaxation, 128 runs (172 atoms): 137 to 808 s each on 16 vCPUs (AMD EPYC, Intel Xeon).", "HSE06 single point, 4 runs (172 atoms): 474 to 618 s each on 16 vCPUs (AMD EPYC)."]}